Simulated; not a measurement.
{"formula": "RbCaICl2", "space_group": "P4/mmm", "property": "electric field gradients and quadrupole couplings", "method": {"name": "r²SCAN+rVV10", "program": "dft", "known_error": "In our tests on 74 crystals, 83 quadrupole couplings of various elements lay typically 10% from the measured ones, and within 25% four times in five, though small ones can be far off."}, "notes": ["The gradients are for atoms at rest. Vzz is the tensor's principal value of largest size. A coupling is the size of eQVzz/h, for the isotope's tabulated quadrupole moment Q (Stone, IAEA, INDC(NDS)-0833, 2021).", "Spin–orbit coupling is left out, which can move the gradients at and beside I. In our tests it moved some heavy elements' by next to nothing, and Bi's in Bi₂Se₃ by over half.", "The remaining notes are on the crystal's structure and ground state.", "The gap of a halide in r²SCAN+rVV10 is typically 25 to 35% too narrow, by our tests.", "With spin–orbit coupling a gap in r²SCAN+rVV10 is usually too narrow, so it needn't be nearer the real one than the gap without."], "structure": {"cell": {"a": 5.34, "c": 6.163}, "sites": [["Rb", "1a", 0, 0, 0], ["Ca", "1d", 0.5, 0.5, 0.5], ["I", "1c", 0.5, 0.5, 0], ["Cl", "2e", 0, 0.5, 0.5]], "relaxed_in": "r²SCAN+rVV10", "starting_structure": "a calculated one from the Alexandria database"}, "values": {"sites": {"Rb": {"Vzz_1e21_V_per_m2": 1.64, "asymmetry": 0.0, "isotope": "87Rb", "quadrupole_coupling_size_MHz": 5.28, "highest_NQR_line_MHz": 2.64}, "Ca": {"Vzz_1e21_V_per_m2": 2.65, "asymmetry": 0.0, "isotope": "43Ca", "quadrupole_coupling_size_MHz": 2.62, "highest_NQR_line_MHz": 0.561}, "I": {"Vzz_1e21_V_per_m2": 8.22, "asymmetry": 0.0, "isotope": "127I", "quadrupole_coupling_size_MHz": 137, "highest_NQR_line_MHz": 41.0}, "Cl": {"Vzz_1e21_V_per_m2": 3.33, "asymmetry": 0.54, "Vzz_axis": "at right angles to c (towards a neighbouring Ca)", "isotope": "35Cl", "quadrupole_coupling_size_MHz": 6.58, "highest_NQR_line_MHz": 3.45}}}, "ground_state": {"method": "r²SCAN+rVV10", "program": "dft", "energy_above_hull_meV_per_atom": 61, "magnetic_order": "none"}, "notes_on_the_results": {"notes": ["By Löwdin's projections, Cl's p orbital along the axis of Vzz holds 1.81 electrons, and the two across it 1.90 each on average. These counts move charge from anions to cations, so they compare only between sites with like neighbours, and to about 0.03 electron. In our tests an imbalance of under 0.2 electron followed the gradient poorly."]}, "run_times": {"this_property": ["r²SCAN+rVV10 single point with electric field gradients (5 atoms, 200 k-points): 16 s on 4 vCPUs (Intel Xeon).", "r²SCAN+rVV10 single point (5 atoms, 200 k-points): 27 s on 4 vCPUs (Intel Xeon).", "Together these used 2.9 vCPU-minutes."]}}